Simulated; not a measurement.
{"what": "Modifying a surface, as before an etch: added H, on bare Cu(100)", "coverage": "8 H atoms in the cell, which is 7.9 per nm², or 1/2 for each (1×1) cell of the unreconstructed face", "series": "The coverage changes, through 1, 4, 8, 12, 16 and 24 in the cell.", "method": "Plane-wave PAW DFT in our DFT code, with a smooth cutoff centred on 570 eV, a Γ-centred 3×3 mesh, a dipole correction, and Gaussian smearing of 0.2 eV, extrapolated to zero. Slabs and gases were relaxed in r²SCAN+rVV10. RPBE and rev-vdW-DF2 are single points on the r²SCAN+rVV10 structures and lattice, and of those only rev-vdW-DF2 has dispersion. The cell keeps the untreated lattice, so a modified layer can be strained. Energies have no zero-point, thermal or spin–orbit terms, and none is a barrier. Each slab's energy had a search for lower electronic states, spin-polarised ones included. Each gas is the lowest of a few shapes, in each functional's own lowest spin, which needn't be the measured ground state.", "starting_surface": "Cu₈₀, over 101.4 Å². The slab was cut from the bulk crystal, with 5 atomic layers. The lowest 2 are held at the bulk's places.", "search": "Basin hopping with short anneals, on the learned potentials PET-MAD-XS and PET-MAD-S (1.6), which have no spin, tried 16,389 structures, with the added atoms on the surface, in its bonds and beneath it. From the lowest, 200 more were tried on another learned potential. The lowest structures on like materials and with other added elements were also tried here, first on a learned potential. The surface's own atoms could move, but none was added or lost. A structure didn't count if a molecule had come off (but for a hydride that hydrogen bonds hold), if two like added atoms had bonded, if one lay among the held atoms, or if it stood over 6 Å above the starting top. DFT calculated 20 of them and relaxed 7, with PET-MAD-S choosing the optimiser's steps. DFT ranked them without spin, apart from the few that had a search for lower states. The lowest in this cell needn't be the real surface's form, nor one that it can reach.", "known_errors": "This kind's check against measurements passed for structures, and missed for energies and levels. In r²SCAN+rVV10, 25 bond lengths of adatoms on metals, Si and Ge were off by a mean 1.3% (0.03 Å), and the commonest site was right in all 30 layers, though for I on Ni(100) the lowest structure was a rebuilt one, and not the measured overlayer. It overbound H, O, Cl and I on metals by a mean 12% of the bond to the free atom (0.41 eV in 14 cases, against a mark of 8%), and by 28% in the four with a halogen. On those 14, rev-vdW-DF2 erred by 12% and RPBE by 5%. They take the lowest calculated coverage, which can be below the measured one. In r²SCAN+rVV10, eight changes of a work function, ionisation energy or electron affinity were off by a mean 38% (0.51 eV, against a mark of 25%), and 11 of 12 measured signs were right. The largest error was 87% (2.6 eV), for O on diamond, where the search found a rebuilt layer that the real surface needn't have. Against nine measured enthalpies of reactions among main-group gases, the bare electronic energies were off by a mean 2% (0.16 eV) in r²SCAN+rVV10, 8% in RPBE, 5% in rev-vdW-DF2 and 2% in HSE06. Against four of tungsten's fluorides, which also lack spin–orbit coupling, r²SCAN+rVV10 overbound by a mean 7% (0.9 eV). Removal energies haven't been checked against measurements, and aren't etch rates. They can jump by several eV between coverages, with how well the hole heals. Of about 1,600 whose remaining atoms another calculation also reached, a fifth were over 10% lower with the rest in its lowest known form. RPBE's removal energies can be far below the others'. In one test each on Si, TiN and HfO₂, relaxing the slabs in RPBE at its own volume raised them by 1, 5 and 19% (up to 0.65 eV), which closed under a fifth of that difference. A second search, twice as hard and from another seed, ended over 0.05 eV a cell above or below the first in 3 of 78 plain overlayers, and in 33 of 76 rebuilt layers. Those 33 differed by a median 3% of the mean reaction energy (0.04 eV), and four by over 10%. On the same structures and one k-point, VASP differed from our DFT code by a mean 0.7% in both 173 reaction energies (0.01 eV) and 100 removal energies (0.03 eV). Lower structures can still have been missed. A rebuilt layer's shift of levels depends on the structure that its search ended in, which all the methods share. In 76 such layers a second search moved it by a mean 22% (0.24 eV) in r²SCAN+rVV10, and by up to 2 eV, with a change of sign. It moved 78 plain overlayers' shifts by a mean 4%, and seven of those by 0.05 to 0.5 eV.", "lowest_structure_in_r²SCAN+rVV10": "Back bonds broken in the cell: 8. Added atoms that lie beneath a neighbour: 0. Atoms other than H, N, O, S and halogens that lie over 1.2 Å from the starting places that they best match: 4 Cu (up to 1.3 Å). New bonds among the surface's own atoms: 8 Cu–Cu.", "reaction_energies_eV (negative is downhill)": [{"reaction": "1/2 H₂(g) → H(surface)", "mean_from_the_starting_surface": {"r²SCAN+rVV10": -0.26, "RPBE": -0.04, "rev-vdW-DF2": -0.14}, "methods_on_its_sign": "they agree", "mean_from_4_to_8_in_the_cell": {"r²SCAN+rVV10": -0.26, "RPBE": -0.09, "rev-vdW-DF2": -0.17}}, {"reaction": "H(g) → H(surface)", "mean_from_the_starting_surface": {"r²SCAN+rVV10": -2.6, "RPBE": -2.33, "rev-vdW-DF2": -2.57}, "methods_on_its_sign": "they agree"}], "taking_off_an_atom": {"about": "The energy to take one atom of the surface into the gas, alone or with ligands from within 5 Å. PET-MAD-S ranked up to 12 unlike atoms that have enough within that reach, mostly with only their own and the nearest others, and DFT relaxed what the easiest of those left behind. That had no further search, so each value is an upper bound on its reaction's energy in this cell. A lone atom was taken from a modified site. Bonds and moves are net changes, since a like atom can drop into the hole. Only these products were tried.", "from_this_surface": [{"leaves_as": "Cu(g)", "its_unpaired_electrons_in_r²SCAN+rVV10": 1, "energy_eV": {"r²SCAN+rVV10": 4.48, "RPBE": 3.16, "rev-vdW-DF2": 3.85}, "methods_on_the_sign": "they agree", "bonds_cut": {"Cu–Cu": 8, "Cu–H": 2}, "atoms_tried": 2, "largest_move_of_the_rest_Å": 0.58}, {"leaves_as": "CuH(g)", "its_unpaired_electrons_in_r²SCAN+rVV10": 0, "energy_eV": {"r²SCAN+rVV10": 4.09, "RPBE": 2.63, "rev-vdW-DF2": 3.37}, "methods_on_the_sign": "they agree", "bonds_cut": {"Cu–Cu": 8, "Cu–H": 3}, "its_ligands": "It had 1 of its 1 ligand already.", "atoms_tried": 3, "largest_move_of_the_rest_Å": 0.84}], "from_the_starting_surface": [{"leaves_as": "Cu(g)", "its_unpaired_electrons_in_r²SCAN+rVV10": 1, "energy_eV": {"r²SCAN+rVV10": 4.73, "RPBE": 3.5, "rev-vdW-DF2": 4.13}, "methods_on_the_sign": "they agree", "bonds_cut": {"Cu–Cu": 8}, "atoms_tried": 1, "largest_move_of_the_rest_Å": 0.03}]}, "the_modified_layer": {"about": "All in r²SCAN+rVV10, as means over each group. For the surface's own atoms, two numbers are the values before and after the modification. Bonds are judged by distance. A back bond joins two of the starting surface's atoms, other than H and terminal groups, and counts as broken once it's 25% longer or another atom has gone into it. ICOHP (more negative for a stronger covalent bond, and not a bond energy) and the bond order ICOBI come from our DFT code's own, still provisional projection, and compare only between bonds of the same elements. Bader's charges are left out where their basins are in doubt. Löwdin's depend on the projection, and show only trends.", "added_atoms": [{"atoms": "8 H, bonded to 3 Cu", "height_over_those_Å": 0.84, "Bader_charge_e": -0.3, "Löwdin_charge_e": -0.37, "H–Cu": {"length_Å": 1.716, "ICOHP_eV": -1.34, "ICOBI": 0.17}}], "lowest_and_highest_added_atom_over_the_starting_top_Å": [1.01, 1.01], "mean_distance_to_the_nearest_like_added_atom_Å": {"H": 2.52}, "the_surface's_atoms": [{"atoms": "12 Cu, bonded to 2 H of the added atoms", "rise_Å": 0.17, "Bader_charge_e": [-0.02, 0.21], "change_of_Löwdin_charge_e": 0.27, "back_bonds_an_atom": {"before": 8.0, "kept": 7.3, "broken": 0.7, "new": {"Cu": 1.3}}, "kept_back_bonds": {"to": "Cu", "length_Å": [2.501, 2.566], "ICOHP_eV": [-0.93, -0.73], "ICOBI": [0.131, 0.104]}}], "broken_back_bonds_in_the_cell": 8}, "levels_eV": {"work_function_before_and_after": {"r²SCAN+rVV10": [4.59, 4.72], "RPBE": [4.34, 4.48], "rev-vdW-DF2": [4.76, 4.87]}, "its_change": {"r²SCAN+rVV10": 0.13, "RPBE": 0.14, "rev-vdW-DF2": 0.11}}, "other_structures": {"others_that_r²SCAN+rVV10_relaxed_to_within_0.01_to_0.2_eV_a_cell": 2, "some_with_other_sites_or_bonds (which needn't be the next lowest)": [{"r²SCAN+rVV10_energy_above_this_one_eV_a_cell": 0.19, "added_atoms": "8 H bonded to 4 Cu. Broken bonds of the surface's own: 0."}]}, "structure": {"about": "Relaxed in r²SCAN+rVV10, in Cartesian Å, and without its 32 deepest atoms.", "cell": [[10.07, 0.0, 0.0], [0.0, 10.07, 0.0], [0.0, 0.0, 27.0]], "added": ["H 7.89 0.00 10.10", "H 7.89 7.55 10.10", "H 4.70 5.04 10.10", "H 7.89 2.52 10.10", "H 4.70 7.55 10.10", "H 4.70 0.00 10.10", "H 4.70 2.52 10.10", "H 7.88 5.04 10.10"], "others": ["Cu 6.29 2.53 9.41", "Cu 6.29 7.56 9.41", "Cu 6.29 0.01 9.41", "Cu 6.29 5.04 9.41", "Cu 8.58 8.81 9.18", "Cu 8.58 6.30 9.18", "Cu 8.58 1.26 9.18", "Cu 4.01 6.30 9.18", "Cu 8.58 3.78 9.18", "Cu 4.01 8.81 9.18", "Cu 4.01 1.26 9.18", "Cu 4.01 3.78 9.18", "Cu 1.26 6.30 9.08", "Cu 1.26 3.78 9.08", "Cu 1.26 8.81 9.08", "Cu 1.26 1.26 9.08", "Cu 10.01 0.00 7.44", "Cu 10.01 2.52 7.44", "Cu 10.01 5.04 7.44", "Cu 10.01 7.55 7.44", "Cu 2.58 7.55 7.44", "Cu 2.58 2.52 7.44", "Cu 2.58 5.04 7.44", "Cu 2.58 0.00 7.44", "Cu 7.52 5.03 7.26", "Cu 5.06 2.52 7.26", "Cu 5.06 7.55 7.26", "Cu 7.52 7.55 7.26", "Cu 5.06 10.07 7.26", "Cu 7.52 10.07 7.26", "Cu 7.52 2.52 7.26", "Cu 5.06 5.03 7.26", "Cu 1.26 3.78 5.63", "Cu 1.26 8.81 5.63", "Cu 1.26 6.29 5.63", "Cu 1.26 1.26 5.63", "Cu 8.84 3.78 5.56", "Cu 8.84 6.29 5.56", "Cu 8.84 8.81 5.56", "Cu 3.75 1.26 5.56", "Cu 8.84 1.26 5.56", "Cu 3.75 3.78 5.56", "Cu 3.75 8.81 5.56", "Cu 3.75 6.29 5.56", "Cu 6.29 3.78 5.51", "Cu 6.29 1.26 5.51", "Cu 6.29 6.29 5.51", "Cu 6.29 8.81 5.51"]}, "second_search": {"method": "A random sample of series was searched again, twice as hard and from another seed, with the same DFT. The rest of this record is the first search's.", "lowest_structure_in_r²SCAN+rVV10": "Back bonds broken in the cell: 8. Added atoms that lie beneath a neighbour: 0. Atoms other than H, N, O, S and halogens that lie over 1.2 Å from the starting places that they best match: 4 Cu (up to 1.3 Å). New bonds among the surface's own atoms: 8 Cu–Cu.", "mean_energy_of 1/2 H₂(g) → H(surface), eV": {"r²SCAN+rVV10": -0.25, "RPBE": -0.03, "rev-vdW-DF2": -0.13}, "change_of_the_work_function_eV": {"r²SCAN+rVV10": 0.14, "RPBE": 0.14, "rev-vdW-DF2": 0.11}}, "run_times": ["r²SCAN+rVV10 relaxation of the starting surface in our DFT code, with other functionals' single points (80 atoms): 1,246 s on 16 vCPUs (AMD EPYC).", "r²SCAN+rVV10 relaxations of a gas in our DFT code, with other functionals' single points, 4 runs (1 to 2 atoms): 29 to 164 s each on 8 vCPUs (AMD EPYC).", "relaxations with the treatment undone, on the learned potential PET-MAD-S (1.6): 47 s on 32 vCPUs (AMD EPYC 9755).", "r²SCAN+rVV10 relaxations of the surfaces that products leave behind, in our DFT code, with other functionals' single points, 2 runs (79 to 86 atoms): 640 to 2,010 s each on 32 vCPUs (AMD EPYC, Intel Xeon).", "basin hopping on the learned potentials PET-MAD-XS and PET-MAD-S (1.6), 4 runs (88 atoms): 1,306 to 3,685 s each on 16 vCPUs (AMD EPYC, Intel Xeon).", "random changes to structures, with no calculation, 2 runs: 5 to 7 s each on 4 vCPUs (Intel Xeon).", "relaxations with a learned potential, and not DFT, 4 runs (88 atoms): 1 to 26 s each on one shared H100.", "r²SCAN+rVV10 relaxations of a coverage's candidates in our DFT code, with other functionals' single points, 2 runs (88 atoms): 4,392 to 5,833 s each on 32 vCPUs (Intel Xeon)."]}